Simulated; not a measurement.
{"formula": "C12H16CaK2N12O16", "space_group": "C2/m", "property": "refractive index and optical absorption", "method": {"name": "r²SCAN+rVV10 by independent particles, moved to HSE06's gap, without excitons, local fields, phonons or spin–orbit coupling", "program": "dft", "known_error": "In our tests on 54 crystals with direct gaps over 1.2 eV, it missed the refractive index measured below the gap by 3% on average, while Abbe numbers were about a quarter too high, and absorption near the edge was often only half the measured."}, "notes": ["Local fields, which are strong in a molecule or a molecular ion, would lower the index most along its bonds, and can halve the birefringence, though they hardly changed a carbonate's.", "The onsets share the error of HSE06's gap. In our tests on 19 crystals other than halides to which it gave over 6 eV, HSE06 missed the measured gap, mostly an edge of absorption, by 0.65 eV on average, and was usually too narrow.", "Coordinates of k are in the reciprocal axes of the conventional cell.", "The remaining notes are on the crystal's structure and ground state.", "The gap in r²SCAN+rVV10 is typically 20 to 30% too narrow, by our tests."], "structure": {"cell": {"a": 10.487, "b": 16.267, "c": 6.841, "beta": 97.97}, "sites": [["K", "4i", 0.3602, 0, 0.2213], ["Ca", "2a", 0, 0, 0], ["C", "4g", 0, 0.3208, 0], ["C", "4h", 0, 0.3141, 0.5], ["C", "8j", 0.1024, 0.1832, 0.5909], ["C", "8j", 0.1032, 0.1901, 0.0906], ["O", "4g", 0, 0.3962, 0], ["O", "4h", 0, 0.3894, 0.5], ["O", "4i", 0.1058, 0, 0.3318], ["O", "4i", 0.1923, 0, 0.8579], ["O", "8j", 0.1997, 0.1476, 0.676], ["O", "8j", 0.1999, 0.1538, 0.1748], ["N", "4g", 0, 0.1489, 0], ["N", "4h", 0, 0.1414, 0.5], ["N", "8j", 0.1009, 0.2681, 0.59], ["N", "8j", 0.1005, 0.2751, 0.0911], ["H", "8j", 0.0753, 0.0482, 0.398], ["H", "8j", 0.1787, 0.2986, 0.6681], ["H", "8j", 0.1776, 0.306, 0.1687], ["H", "8j", 0.2018, 0.0487, 0.7766]], "relaxed_in": "r²SCAN+rVV10", "starting_structure": "a measured one from the Crystallography Open Database"}, "values": {"refractive_index_at_long_wavelengths": 1.66, "electronic_permittivity": 2.76, "refractive_index_at_589_nm": 1.68, "refractive_index_at_589_nm_by_polarisation": {"at 25° from c": 1.45, "along b": 1.77, "at 33° from a": 1.8}, "birefringence_at_long_wavelengths": 0.329, "birefringence_at_589_nm": 0.352, "abbe_number": 43, "onset_of_direct_absorption_at_1_per_μm_eV": 6.36, "onset_above_band_gap_eV": 0.17, "onset_of_direct_absorption_at_10_per_μm_eV": 6.45, "direct_absorption_at_589_nm_per_μm": 0, "efficiency_of_an_ideal_solar_cell_0.5_μm_thick_by_direct_absorption_percent": 0.0}, "ground_state": {"method": "r²SCAN+rVV10", "program": "dft", "energy_above_hull_meV_per_atom": 6, "magnetic_order": "none"}, "notes_on_the_results": {"notes": ["Every transition is moved up by 1.17 eV, which makes the least direct gap 6.26 eV, as in HSE06. The band gap in HSE06 is 6.19 eV, and without phonons nothing is absorbed between the two.", "The transition across r²SCAN+rVV10's least direct gap, at a point near k = (0, 0.67, 0), is weak: its Kane energy 2|p|²/m is 0.06 eV, as a mean over polarisations. The first transition at that point whose mean Kane energy is 1 eV or more lies 0.23 eV higher.", "Some polarisation reaches 1 per μm at 6.29 eV, and at 6.54 eV all of them do, a spread of 0.25 eV. The first polarisation lies at 44° from a and the last along b, 90° apart.", "Up to 13 eV, the mean ε₂, smoothed by 0.1 eV, has peaks of 5.2 at 7.1 eV and 5.5 at 7.7 eV."]}, "run_times": {"this_property": ["HSE06 single point with band energies (59 atoms, 12 k-points, bands at 5 k-points): 38 s on 16 vCPUs (AMD EPYC).", "r²SCAN+rVV10 single point with independent-particle optics (59 atoms, 36 k-points, 270 bands, k·p interpolation between the k-points): 55 s on 16 vCPUs (AMD EPYC).", "r²SCAN+rVV10 single point with independent-particle optics (59 atoms, 36 k-points, 1 k-point for the optics, 101 empty bands): 36 s on 16 vCPUs (AMD EPYC).", "Together these used 34 vCPU-minutes."]}}